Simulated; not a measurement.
{"material": "amorphous Al₀.₈Hf₀.₂O₁.₆ on monolayer WS₂", "family": "amorphous insulators on monolayer channels", "design": {"channel": "WS2", "host": "Al", "guest": "Hf", "share": 0.2, "nitrogen": 0}, "what": "one periodic stack of amorphous Al₀.₈Hf₀.₂O₁.₆ and monolayer WS₂, with two interfaces", "formula": "Al40Hf10W12H8O84S24", "method": "A stack is periodic, with one perfect trigonal prismatic sheet of 12 formula units between the two faces of a film of the insulator. The film was melted and quenched alone by the learned potential PET-MAD, with every mass set to 25 u, and four hydrogens on each face, which extra anions balance (two H₂O in an oxide). Restraints kept it within 21 Å, the anions apart, and each hydrogen on an anion near its face. That potential, with D3's dispersion, laid the sheet on the film and set the stack's height. Then r²SCAN+rVV10 relaxed its atoms for up to about eight steps at Γ, and r²SCAN at one other k-point lined up the sheet and the film's middle by the potentials at their atoms. The insulator's edges are medians over 6 cells of the glass alone, which PET-MAD quenched and r²SCAN relaxed. They are from PBE0 with 1/ε∞ of exact exchange, in one snapshot of PET-MAD's zero-point and 300 K vibrations. The sheet is cut from the 2H crystal, as r²SCAN+rVV10 relaxes that. Its edges are the free sheet's in HSE06, each moved as spin–orbit coupling moves r²SCAN's. The code is our DFT code, but for the crystal, the spin–orbit shifts and the glass's ε∞, which are VASP's.", "check_against_measurements": {"summary": "This method failed its check, against 20 barriers for holes by photoemission on MoS₂ and WS₂ of one or more layers. A change of insulator was 1.31 eV off (root mean square), where 0.5 was allowed and predicting no change gives 1.28. The values were 1.0 eV off, and the worst, one each of TiO₂ and ZnO, 2.5 eV. Three changes of channel on silica were 0.95 eV off, against 0.57. Six conduction edges by internal photoemission were from 0.4 eV too low to 1.4 eV too high. These figures are from before hydrogen was tethered to the anions in the melt. The channel's gap, which the barrier for electrons subtracts, is unchecked, as are the density, the permittivity and the bonds.", "properties": {}}, "caveats": ["The barriers rest on the dipoles of the film's faces, which the potential and the assumed amount of hydrogen set, and the standard errors leave that out. The potential feels no long-range field, and nothing keeps a film unpolarised. So a stack's barriers are for the film's middle, between faces whose own can differ by 2 eV. An insulator that is grown on a sheet may meet it quite differently, and its screening of the sheet's gap isn't included.", "A stack has a gap if r²SCAN gives it over 0.3 eV at its one k-point. The others are averaged in, and the mean is unsound if they are the majority.", "By our own rule, a cell is partly crystallised if its cations' strongest Bragg peak is over half a perfect crystal's. Glassy ones have 0.15 to 0.4 of it, and some lie between.", "The hybrid's gaps of these glasses can miss those of real films by about 2 eV either way. Silica's is 9.9 eV against a measured 8.9 (Afanas'ev and Stesmans, 2000).", "The quick quench leaves defects in some films, such as molecules of water, or silicon with under four anions."], "against_photoemission": "This very pair wasn't compared. In the check's Al₂O₃ on monolayer WS₂, the barrier for holes is 0.32 eV above one group's measured value. This design may miss by another amount.", "this_stack": {"electron_barrier_ev": 2.138, "hole_barrier_ev": 2.849, "r2scan_gap_at_one_k_point_ev": 2.434}, "mean_of_all_stacks": {"electron_barrier_ev": 1.955, "hole_barrier_ev": 3.032, "percent_with_a_gap": 100.0}, "partly_crystallised": false, "strongest_bragg_peak_of_the_cations": 0.166, "closest_pair_across_without_hydrogen": {"atoms": "S–O", "angstrom": 2.8}, "hydrogens_on_no_anion": 0, "oxygens_with_two_or_more_hydrogens": 1, "quench_ps": 13.8, "structure_from_learned_potential": {"lattice_angstrom": [[10.97, 0.0, 0.0], [-5.485, 9.5, 0.0], [0.0, 0.0, 26.133]], "sites_fractional": [["W", 0.1682, 0.6763, 0.0537], ["S", 0.8338, 0.3434, 0.9932], ["S", 0.8353, 0.3418, 0.1123], ["W", 0.3348, 0.0096, 0.0542], ["S", 0.001, 0.6763, 0.9941], ["S", 0.0012, 0.6757, 0.1134], ["W", 0.1686, 0.1769, 0.0533], ["S", 0.8358, 0.8422, 0.9948], ["S", 0.8351, 0.8435, 0.1136], ["W", 0.3343, 0.5099, 0.0533], ["S", 0.0016, 0.1759, 0.9931], ["S", 0.0017, 0.1775, 0.1128], ["W", 0.5011, 0.8426, 0.0537], ["S", 0.1683, 0.5105, 0.9933], ["S", 0.1667, 0.5087, 0.113], ["W", 0.5016, 0.3449, 0.0541], ["S", 0.1691, 0.0095, 0.9942], ["S", 0.1691, 0.0114, 0.1136], ["W", 0.6679, 0.6762, 0.0542], ["S", 0.336, 0.3439, 0.9936], ["S", 0.3343, 0.3442, 0.113], ["W", 0.8353, 0.0099, 0.0535], ["S", 0.5023, 0.6765, 0.9939], ["S", 0.5007, 0.6759, 0.1136], ["W", 0.6686, 0.1765, 0.0534], ["S", 0.335, 0.8438, 0.9941], ["S", 0.3349, 0.8431, 0.1136], ["W", 0.8344, 0.5094, 0.0537], ["S", 0.5003, 0.1778, 0.9949], ["S", 0.5028, 0.178, 0.1135], ["W", 0.0025, 0.8433, 0.0541], ["S", 0.6685, 0.5111, 0.9945], ["S", 0.6684, 0.51, 0.1138], ["W", 0.0014, 0.3429, 0.0526], ["S", 0.6679, 0.0088, 0.9938], ["S", 0.6685, 0.0104, 0.1131], ["Al", 0.2085, 0.2289, 0.5127], ["O", 0.7901, 0.6043, 0.81], ["Hf", 0.3275, 0.3774, 0.2892], ["Hf", 0.8491, 0.2791, 0.3738], ["O", 0.8251, 0.461, 0.2064], ["Al", 0.6494, 0.5714, 0.3405], ["O", 0.9898, 0.7035, 0.4261], ["Al", 0.771, 0.8792, 0.387], ["O", 0.0333, 0.3486, 0.742], ["Al", 0.5233, 0.8583, 0.4991], ["Al", 0.6999, 0.9075, 0.5969], ["O", 0.5848, 0.8336, 0.381], ["O", 0.7969, 0.7491, 0.3561], ["O", 0.4875, 0.0158, 0.6903], ["O", 0.6069, 0.3945, 0.8884], ["Al", 0.6165, 0.0044, 0.3953], ["O", 0.838, 0.3227, 0.3039], ["O", 0.4871, 0.7883, 0.7438], ["Al", 0.0596, 0.5265, 0.5547], ["Al", 0.8634, 0.9377, 0.513], ["O", 0.3377, 0.1916, 0.5352], ["O", 0.0846, 0.8566, 0.311], ["O", 0.2198, 0.9166, 0.7197], ["Al", 0.5305, 0.2201, 0.3364], ["O", 0.4799, 0.523, 0.7248], ["O", 0.6245, 0.15, 0.3666], ["O", 0.4255, 0.902, 0.5415], ["O", 0.1037, 0.5227, 0.4831], ["Al", 0.3294, 0.2228, 0.6031], ["Al", 0.8334, 0.7427, 0.6684], ["O", 0.5482, 0.5815, 0.4051], ["O", 0.2067, 0.4536, 0.2845], ["O", 0.1778, 0.2637, 0.5751], ["Al", 0.67, 0.8028, 0.8392], ["Hf", 0.0886, 0.7224, 0.6752], ["O", 0.2436, 0.966, 0.4689], ["Hf", 0.6443, 0.198, 0.7279], ["O", 0.4936, 0.2457, 0.4525], ["O", 0.7178, 0.7176, 0.8863], ["O", 0.1161, 0.7203, 0.5473], ["O", 0.4203, 0.1147, 0.6103], ["O", 0.3074, 0.113, 0.8186], ["Al", 0.6311, 0.404, 0.6678], ["Al", 0.151, 0.3494, 0.784], ["O", 0.2055, 0.0947, 0.6511], ["O", 0.0941, 0.2153, 0.8342], ["O", 0.0483, 0.5431, 0.6281], ["O", 0.7899, 0.5522, 0.3058], ["Al", 0.4749, 0.8915, 0.7949], ["Al", 0.9978, 0.2071, 0.5844], ["O", 0.5928, 0.9055, 0.8428], ["O", 0.6672, 0.8607, 0.531], ["Al", 0.1657, 0.6229, 0.7863], ["O", 0.6431, 0.0152, 0.6222], ["O", 0.2501, 0.2752, 0.76], ["Al", 0.4481, 0.6685, 0.4012], ["O", 0.5793, 0.3872, 0.3652], ["O", 0.0764, 0.9107, 0.8051], ["O", 0.9461, 0.7347, 0.6226], ["O", 0.0178, 0.221, 0.6521], ["O", 0.7651, 0.4292, 0.7211], ["O", 0.3574, 0.1007, 0.3356], ["O", 0.0893, 0.0354, 0.3879], ["Al", 0.1416, 0.503, 0.338], ["O", 0.8648, 0.9203, 0.674], ["O", 0.4839, 0.0538, 0.7861], ["O", 0.5816, 0.7688, 0.6439], ["O", 0.0516, 0.0821, 0.4924], ["O", 0.6763, 0.5882, 0.6587], ["O", 0.5876, 0.2775, 0.271], ["O", 0.146, 0.1585, 0.3007], ["O", 0.495, 0.2624, 0.7126], ["O", 0.8363, 0.8885, 0.4477], ["Al", 0.1452, 0.1035, 0.7959], ["Al", 0.5936, 0.1411, 0.6053], ["O", 0.949, 0.3232, 0.5548], ["O", 0.7081, 0.2906, 0.8021], ["O", 0.6397, 0.2004, 0.541], ["O", 0.3076, 0.5153, 0.6591], ["Al", 0.4885, 0.5585, 0.6557], ["O", 0.7155, 0.0381, 0.7258], ["Al", 0.2722, 0.5437, 0.494], ["Al", 0.9092, 0.7744, 0.7855], ["Al", 0.2802, 0.771, 0.5728], ["O", 0.7983, 0.8582, 0.7881], ["Al", 0.6285, 0.5346, 0.847], ["O", 0.2947, 0.3222, 0.3709], ["O", 0.295, 0.3933, 0.4788], ["Al", 0.5665, 0.9073, 0.6837], ["O", 0.5586, 0.0896, 0.8907], ["Al", 0.9489, 0.6958, 0.5569], ["O", 0.8807, 0.0242, 0.5752], ["O", 0.4236, 0.6929, 0.469], ["Al", 0.9842, 0.5369, 0.443], ["O", 0.989, 0.5054, 0.3772], ["Al", 0.2616, 0.9466, 0.7867], ["Hf", 0.5263, 0.2323, 0.8414], ["O", 0.835, 0.3564, 0.4519], ["Hf", 0.1133, 0.4382, 0.6744], ["Hf", 0.4432, 0.378, 0.4212], ["Al", 0.8351, 0.9801, 0.7372], ["Hf", 0.0499, 0.9085, 0.4513], ["Al", 0.1113, 0.1988, 0.3631], ["O", 0.1541, 0.6212, 0.7189], ["O", 0.932, 0.7359, 0.7211], ["Hf", 0.4317, 0.0894, 0.4988], ["O", 0.2816, 0.5964, 0.3797], ["Al", 0.182, 0.0302, 0.3269], ["O", 0.5418, 0.6322, 0.8221], ["O", 0.8787, 0.5135, 0.5381], ["Al", 0.8287, 0.4732, 0.7848], ["Hf", 0.9664, 0.6809, 0.3436], ["Al", 0.4281, 0.3522, 0.7471], ["O", 0.515, 0.3888, 0.8044], ["O", 0.2639, 0.8365, 0.6334], ["O", 0.6832, 0.2785, 0.6485], ["O", 0.2659, 0.5333, 0.7947], ["O", 0.0199, 0.0734, 0.743], ["O", 0.5127, 0.5417, 0.3001], ["O", 0.8015, 0.0646, 0.3838], ["O", 0.2598, 0.5989, 0.5587], ["O", 0.9984, 0.5483, 0.8078], ["Al", 0.33, 0.0104, 0.6653], ["Al", 0.7716, 0.4083, 0.2679], ["Al", 0.0519, 0.087, 0.6753], ["O", 0.4641, 0.3863, 0.6304], ["O", 0.0971, 0.6238, 0.3018], ["O", 0.3801, 0.3034, 0.2268], ["O", 0.5505, 0.9948, 0.4567], ["Al", 0.4413, 0.618, 0.7683], ["O", 0.2858, 0.8013, 0.8064], ["O", 0.0457, 0.312, 0.3681], ["O", 0.9275, 0.8163, 0.5218], ["Al", 0.8052, 0.3317, 0.5192], ["H", 0.1557, 0.6813, 0.2745], ["H", 0.3088, 0.2194, 0.2104], ["H", 0.8868, 0.5582, 0.1986], ["H", 0.5159, 0.2835, 0.2495], ["H", 0.0439, 0.2022, 0.8657], ["H", 0.5818, 0.1019, 0.9267], ["H", 0.7775, 0.7489, 0.9162], ["H", 0.5829, 0.0185, 0.8759]]}, "structure_after_r2scan": {"lattice_angstrom": [[10.97, 0.0, 0.0], [-5.485, 9.5, 0.0], [0.0, 0.0, 26.133]], "sites_fractional": [["W", 0.1989, 0.7092, 0.0534], ["S", 0.865, 0.3762, 0.9925], ["S", 0.8672, 0.3749, 0.1126], ["W", 0.3659, 0.0427, 0.054], ["S", 0.0321, 0.7092, 0.9934], ["S", 0.0321, 0.7086, 0.1136], ["W", 0.1999, 0.21, 0.053], ["S", 0.867, 0.876, 0.9936], ["S", 0.866, 0.8767, 0.1134], ["W", 0.3657, 0.543, 0.0528], ["S", 0.0332, 0.209, 0.9925], ["S", 0.033, 0.2103, 0.1129], ["W", 0.5321, 0.8758, 0.0535], ["S", 0.1995, 0.5438, 0.9927], ["S", 0.1983, 0.5416, 0.113], ["W", 0.5326, 0.3774, 0.0536], ["S", 0.1999, 0.0423, 0.9935], ["S", 0.1993, 0.0438, 0.1137], ["W", 0.699, 0.7095, 0.0535], ["S", 0.3667, 0.3767, 0.9928], ["S", 0.3654, 0.3773, 0.113], ["W", 0.8666, 0.0433, 0.0531], ["S", 0.5327, 0.71, 0.9932], ["S", 0.5318, 0.7088, 0.1134], ["W", 0.6997, 0.2098, 0.0533], ["S", 0.3654, 0.8762, 0.9936], ["S", 0.3656, 0.8754, 0.1138], ["W", 0.8654, 0.542, 0.0535], ["S", 0.5312, 0.2103, 0.9944], ["S", 0.5336, 0.2107, 0.1138], ["W", 0.033, 0.876, 0.0537], ["S", 0.6994, 0.5432, 0.9937], ["S", 0.6992, 0.5434, 0.1136], ["W", 0.0324, 0.3758, 0.0522], ["S", 0.699, 0.0419, 0.9934], ["S", 0.6998, 0.0431, 0.1133], ["Al", 0.2012, 0.2199, 0.513], ["O", 0.7815, 0.5968, 0.8102], ["Hf", 0.3179, 0.3661, 0.2886], ["Hf", 0.8413, 0.2699, 0.3731], ["O", 0.8214, 0.4642, 0.2073], ["Al", 0.6405, 0.5614, 0.3404], ["O", 0.982, 0.694, 0.426], ["Al", 0.7619, 0.8694, 0.3869], ["O", 0.0247, 0.3402, 0.7426], ["Al", 0.5142, 0.8483, 0.4985], ["Al", 0.6889, 0.8982, 0.5965], ["O", 0.576, 0.8244, 0.381], ["O", 0.7874, 0.7389, 0.3563], ["O", 0.4791, 0.0075, 0.6909], ["O", 0.5974, 0.3889, 0.8891], ["Al", 0.6095, 0.9959, 0.3951], ["O", 0.8338, 0.3143, 0.303], ["O", 0.4797, 0.781, 0.7445], ["Al", 0.0514, 0.5175, 0.5549], ["Al", 0.8546, 0.9279, 0.5131], ["O", 0.3323, 0.1854, 0.5355], ["O", 0.0758, 0.8466, 0.3115], ["O", 0.2121, 0.9087, 0.7198], ["Al", 0.5222, 0.211, 0.3368], ["O", 0.4723, 0.5166, 0.7255], ["O", 0.617, 0.141, 0.3663], ["O", 0.418, 0.8926, 0.5415], ["O", 0.0957, 0.5139, 0.483], ["Al", 0.3225, 0.2148, 0.6033], ["Al", 0.8274, 0.7346, 0.6688], ["O", 0.5386, 0.572, 0.4045], ["O", 0.1968, 0.4416, 0.2835], ["O", 0.1694, 0.2539, 0.5754], ["Al", 0.6636, 0.7977, 0.8394], ["Hf", 0.082, 0.7141, 0.6754], ["O", 0.2328, 0.9543, 0.4707], ["Hf", 0.6372, 0.1909, 0.7281], ["O", 0.4782, 0.23, 0.4503], ["O", 0.7131, 0.7136, 0.8864], ["O", 0.1079, 0.7107, 0.5477], ["O", 0.4131, 0.1063, 0.6104], ["O", 0.2999, 0.1058, 0.8188], ["Al", 0.6239, 0.3965, 0.668], ["Al", 0.1417, 0.34, 0.7848], ["O", 0.1989, 0.0872, 0.6515], ["O", 0.0801, 0.2023, 0.8341], ["O", 0.0411, 0.5342, 0.6283], ["O", 0.781, 0.5414, 0.3061], ["Al", 0.4684, 0.8858, 0.7953], ["Al", 0.9895, 0.1976, 0.5844], ["O", 0.5871, 0.9012, 0.8431], ["O", 0.6572, 0.8493, 0.531], ["Al", 0.1589, 0.6161, 0.7864], ["O", 0.6346, 0.0073, 0.6221], ["O", 0.2427, 0.2681, 0.7606], ["Al", 0.4385, 0.6589, 0.4006], ["O", 0.5718, 0.3781, 0.3655], ["O", 0.069, 0.903, 0.8052], ["O", 0.9388, 0.7258, 0.6228], ["O", 0.0093, 0.2119, 0.6522], ["O", 0.7577, 0.421, 0.7212], ["O", 0.3487, 0.0935, 0.3348], ["O", 0.0819, 0.0272, 0.3881], ["Al", 0.1325, 0.4929, 0.3368], ["O", 0.8583, 0.9115, 0.6747], ["O", 0.4769, 0.0478, 0.7865], ["O", 0.5723, 0.761, 0.6442], ["O", 0.0445, 0.0721, 0.493], ["O", 0.6692, 0.5808, 0.6596], ["O", 0.5814, 0.2665, 0.2714], ["O", 0.1368, 0.1486, 0.3005], ["O", 0.4881, 0.2557, 0.7134], ["O", 0.8276, 0.8809, 0.4477], ["Al", 0.1374, 0.0955, 0.7957], ["Al", 0.5863, 0.1338, 0.6051], ["O", 0.9411, 0.3137, 0.5546], ["O", 0.6993, 0.2848, 0.8023], ["O", 0.6316, 0.1927, 0.5408], ["O", 0.299, 0.5042, 0.6596], ["Al", 0.481, 0.5503, 0.6563], ["O", 0.7083, 0.0306, 0.7258], ["Al", 0.2639, 0.5343, 0.494], ["Al", 0.9019, 0.7663, 0.7856], ["Al", 0.2725, 0.7622, 0.5728], ["O", 0.7909, 0.8502, 0.7881], ["Al", 0.6205, 0.5287, 0.8474], ["O", 0.2861, 0.3141, 0.3704], ["O", 0.2871, 0.3841, 0.4786], ["Al", 0.558, 0.8996, 0.6838], ["O", 0.5505, 0.0838, 0.8912], ["Al", 0.9411, 0.6867, 0.557], ["O", 0.8708, 0.0147, 0.5752], ["O", 0.4138, 0.6833, 0.4684], ["Al", 0.9767, 0.5279, 0.4425], ["O", 0.9802, 0.4957, 0.3768], ["Al", 0.2544, 0.9396, 0.7868], ["Hf", 0.5179, 0.2267, 0.8418], ["O", 0.8272, 0.3486, 0.4518], ["Hf", 0.1054, 0.4294, 0.675], ["Hf", 0.434, 0.3687, 0.4207], ["Al", 0.8283, 0.9731, 0.7374], ["Hf", 0.0408, 0.8987, 0.4514], ["Al", 0.1026, 0.1894, 0.3628], ["O", 0.149, 0.6138, 0.7189], ["O", 0.9251, 0.7264, 0.7217], ["Hf", 0.4227, 0.0802, 0.4988], ["O", 0.273, 0.5882, 0.3782], ["Al", 0.1727, 0.0202, 0.3268], ["O", 0.5341, 0.6267, 0.823], ["O", 0.8702, 0.5038, 0.5387], ["Al", 0.8208, 0.4665, 0.7848], ["Hf", 0.9578, 0.6704, 0.3435], ["Al", 0.4204, 0.3451, 0.7473], ["O", 0.5072, 0.3828, 0.8047], ["O", 0.2558, 0.8282, 0.6332], ["O", 0.6748, 0.2702, 0.6487], ["O", 0.2573, 0.5246, 0.7953], ["O", 0.0129, 0.0665, 0.743], ["O", 0.5039, 0.5291, 0.2993], ["O", 0.794, 0.0549, 0.3828], ["O", 0.2519, 0.5897, 0.5586], ["O", 0.9912, 0.5445, 0.8071], ["Al", 0.3224, 0.0018, 0.6653], ["Al", 0.7647, 0.3991, 0.2678], ["Al", 0.0444, 0.0783, 0.6752], ["O", 0.4571, 0.3783, 0.631], ["O", 0.0862, 0.6119, 0.3009], ["O", 0.3712, 0.2868, 0.2272], ["O", 0.5437, 0.9862, 0.4566], ["Al", 0.433, 0.6108, 0.7691], ["O", 0.279, 0.7946, 0.8064], ["O", 0.0378, 0.3028, 0.3679], ["O", 0.9186, 0.8062, 0.5217], ["Al", 0.7976, 0.323, 0.5191], ["H", 0.1403, 0.6644, 0.2718], ["H", 0.3002, 0.2006, 0.2119], ["H", 0.8584, 0.5636, 0.2039], ["H", 0.5088, 0.2712, 0.2498], ["H", 0.0619, 0.204, 0.8699], ["H", 0.5826, 0.1055, 0.9262], ["H", 0.7847, 0.7456, 0.9124], ["H", 0.5755, 0.0128, 0.8767]]}, "definitions": "The barrier for holes is the channel's valence edge less the insulator's, and that for electrons is the insulator's conduction edge less the channel's. By our own rule, the glass's valence edge passes over one filled level for every 20 anions, which in oxides usually puts it 0.2 to 0.7 eV under the highest, and with nitrogen can put it further. Its conduction edge passes over up to as many empty levels that are spread over fewer than ten atoms.", "run_times": ["r²SCAN and HSE06 on the channel in our DFT code, 2 runs (3 to 12 atoms): 22 to 28 s each on 16 vCPUs (AMD EPYC, Intel Xeon).", "melt, quench and vibrations of the glass with PET-MAD, 6 runs (117 atoms): 940 to 1,363 s each on 4 vCPUs (Intel Xeon).", "r²SCAN relaxation of the glass in our DFT code, 6 runs (117 atoms): 84 to 136 s each on 16 vCPUs (AMD EPYC).", "levels of the glass in our DFT code, once with HSE06 and twice with dielectric-dependent PBE0, 6 runs (117 atoms): 218 to 411 s each on 16 vCPUs (AMD EPYC).", "melt and quench of the film with PET-MAD, 16 runs (142 atoms): 1,001 to 2,588 s each on 4 vCPUs (AMD EPYC, Intel Xeon).", "relaxation of the sheet on the film with PET-MAD and D3, 16 runs (178 atoms): 310 to 1,304 s each on 4 vCPUs (AMD EPYC, Intel Xeon).", "r²SCAN+rVV10 relaxation of the stack in our DFT code, 16 runs (178 atoms): 63 to 173 s each on 16 vCPUs (AMD EPYC, Intel Xeon)."]}